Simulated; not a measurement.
{"formula": "CeInSiS4", "space_group": "P-1", "property": "magnetic ground state among collinear orders", "method": {"name": "r²SCAN+rVV10", "program": "dft", "known_error": "On compounds of Ce, Yb and the actinides in our tests, it told rightly whether a magnet has a net moment or is an antiferromagnet in 29 of 41, and gave moments to 30 of 43 that have no magnetic order. Its competing phases and elements may have used any of our builds. Put on one zero, their energies agreed within 0.13 meV per atom in nine of ten, but about one magnetic run in fifty ended in another state."}, "notes": ["The moments are spins alone, and a site's is that within a sphere whose radius is about 0.4 of its atom's shortest bond.", "r²SCAN leaves the 4f electron of trivalent Ce at the Fermi level, which can make an insulator a metal. A partly filled 4f shell has several states in r²SCAN, and a calculation can end in one that is up to 0.1 eV per atom above the lowest.", "The moment on Ce is the spin alone, without the orbital moment, which opposes the spin and is usually larger."], "caution": "Some of these results are doubtful; see the notes after them.", "values": {"magnetic_order": "antiferromagnetic", "kind_of_order_is_decided_in_this_method": false, "net_moment_μB_per_formula_unit": 0.0, "site_moments_μB": {"Ce": [0.99, -0.99]}, "list_of_orders": null}, "structure": {"cell": {"a": 6.535, "b": 6.541, "c": 8.531, "alpha": 89.21, "beta": 72.13, "gamma": 87.65}, "sites": [["Ce", "2i", 0.2369, 0.2318, 0.445], ["In", "2i", 0.2651, 0.257, 0.9286], ["Si", "2i", 0.212, 0.7503, 0.6902], ["S", "2i", 0.0071, 0.499, 0.7233], ["S", "2i", 0.0067, 0.9932, 0.263], ["S", "2i", 0.3958, 0.7646, 0.4351], ["S", "2i", 0.4062, 0.7365, 0.8458]], "relaxed_in": "r²SCAN+rVV10", "starting_structure": "a calculated one from the Alexandria database"}, "ground_state": {"method": "r²SCAN+rVV10", "program": "dft", "energy_above_hull_meV_per_atom": 41}, "notes_on_the_results": {"notes": ["The crystal's relaxation began in space group P2_1/m with 14 atoms in the primitive cell, and didn't keep that symmetry.", "The magnetic order is undecided, since the lowest states are too close to rank with confidence. One of them has a net moment of 1.0 μB per formula unit, and the values are for another. Spins are parallel out to 4.31 Å, and opposed in all of the Ce–Ce pairs at 4.49 Å and in all at 4.79 Å. The spins form alternating (1 −1 0) layers, 4.4 Å apart. The pairs that S bridges at over 140° are Ce–S–Ce at 6.54 Å (145°), all opposed.", "No state is clearly lower than this one, of those found from 12 collinear starts. With the two compared states relaxed and with the full k-points, this state lies 0.6 meV per Ce above parallel spins. That is within these runs' error. The gap depends on the order: in r²SCAN+rVV10 and on the same k-points, another state, with a net moment of 1.0 μB per formula unit, has a gap that is 0.10 eV narrower. In the rougher runs, an opposed order has a gap in r²SCAN+rVV10 that is 0.17 eV wider than parallel spins'.", "The runs that ranked the magnetic orders may have filled the f orbitals differently, so the energies of the first, rougher runs aren't listed. Another order may be as low or lower, so the one that is given isn't established.", "Parallel spins gain 5.1 meV per Ce when they are relaxed from this order's own structure. The comparison of the orders is with that state. Much of that gain may come from another filling of the f orbitals.", "Beside the open 4f shell of trivalent Ce, the gap in r²SCAN+rVV10 usually opens at the 4f levels, and one of this size was typically a third of HSE06's in our tests."]}}